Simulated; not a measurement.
{"formula": "Ba4Sb2O", "space_group": "I4/mmm", "property": "band gap under pressure", "method": {"name": "r²SCAN+rVV10, from cells of slightly less and more volume with the shape and atoms relaxed, at 0 K", "program": "dft", "known_error": "In our tests of r²SCAN on nine mostly stiff crystals without moments, the gap's dE/d ln V was on average 1.0 eV from the measured one and its dE/dP 7 meV per GPa, though a soft crystal's error per GPa can be many times that."}, "notes": ["The slopes leave out spin–orbit coupling, which can change them.", "The remaining notes are on the crystal's structure and ground state.", "Without spin–orbit coupling, a narrow gap in r²SCAN+rVV10 of a compound of Sb, Te, Hg or Tl can be too wide as well as too narrow.", "With spin–orbit coupling a gap in r²SCAN+rVV10 is usually too narrow, so it needn't be nearer the real one than the gap without."], "structure": {"cell": {"a": 5.247, "c": 18.236}, "sites": [["Ba", "4c", 0, 0.5, 0], ["Ba", "4e", 0, 0, 0.1704], ["Sb", "4e", 0, 0, 0.3623], ["O", "2a", 0, 0, 0]], "relaxed_in": "r²SCAN+rVV10", "starting_structure": "a calculated one from the Materials Project"}, "values": {"gap_slope_with_pressure_meV_per_GPa": -43.9, "gap_slope_with_log_volume_eV": 1.74, "least_direct_gap_slope_with_log_volume_eV": 1.74, "hydrostatic_bulk_modulus_GPa": 39.6}, "ground_state": {"method": "r²SCAN+rVV10", "program": "dft", "energy_above_hull_meV_per_atom": 0, "band_gap_eV": 0.91, "band_gap_with_spin_orbit_eV": 0.72, "magnetic_order": "none"}, "notes_on_the_results": {"notes": ["With 2% less and more volume (steps of 0.02 in ln V), and the shape and atoms relaxed, the pressure changes by +0.83 and −0.76 GPa, which is a bulk modulus of 39.6 GPa. Each 1% of volume changes a by 0.31% and c by 0.38%.", "The r²SCAN+rVV10 gap changes by −37 meV when squeezed and by +33 meV when stretched, so dE/d ln V is 1.74 eV and dE/dP is −43.9 meV per GPa.", "The gap stays direct, so the least direct gap has nearly the same slope."]}, "run_times": {"this_property": ["r²SCAN+rVV10 relaxation in a fixed cell, 5 runs (7 atoms, 147 k-points): from 11 s (1 step) to 20 s (4 steps) on 16 vCPUs, summing to 67 s.", "r²SCAN+rVV10 single point with band energies, 3 runs (7 atoms, bands at 18 k-points): from 8 s (36 k-points) to 9 s (100 k-points) on 4 vCPUs (AMD EPYC), summing to 26 s.", "Together these used 20 vCPU-minutes."]}}